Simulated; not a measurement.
{"formula": "Cs2Mo3As3", "space_group": "P-6m2", "property": "relaxed structure and formation energy", "method": {"name": "r²SCAN+rVV10", "program": "dft", "known_error": "On compounds with a large volume per atom in our tests, it missed measured formation enthalpies by 0.06 eV per atom and volumes by 1.7% on average. Its competing phases and elements may have used any of our builds. Put on one zero, their energies agreed within 0.13 meV per atom in nine of ten, but about one magnetic run in fifty ended in another state."}, "notes": ["A learned potential took the relaxation's first steps, and DFT finished it. No distortion of lower symmetry was looked for, except any that an order of spins or orbitals brings, so the crystal may be unstable against one.", "The hull is built from a list of measured and predicted phases of these elements, in the same method. Most of those were relaxed by a learned potential and then loosely by DFT, which in a few left the potential's cell as it was.", "In our tests the cohesive energies of 22 transition metals missed by 0.4 eV per atom on average, and a compound carries its elements' errors in proportion.", "The states at the Fermi level are averaged over about 0.1 eV.", "A label such as Cs1 counts that element's sites, in the structure's order.", "The formation energy is relative to bcc Cs, bcc Mo and grey As.", "Our list of phases has no other structure of this formula, so none was compared."], "values": {"formation_energy_eV_per_atom": -0.437, "energy_above_hull_meV_per_atom": 0, "cohesive_energy_eV_per_atom": 4.03, "band_gap_eV": 0.0, "states_at_fermi_level_per_eV_per_atom": 0.35, "unenhanced_sommerfeld_coefficient_mJ_per_K2_per_mol_of_atoms": 0.84, "density_g_per_cm3": 5.81, "volume_Å3_per_atom": 27.79, "magnetic_order": "none", "dimensions_of_bonding": 3, "is_polar": false, "nearest_neighbours_Å": {"Mo–As": 2.61, "Cs–As": 3.53}, "neighbours": {"Cs1": "6 As at 3.86 Å [CsAs₆ trigonal prism]", "Cs2": "6 As (2 at 3.53 and 4 at 3.63 Å)", "Mo1": "4 As (2 at 2.61 and 2 at 2.63 Å) and 6 Mo (4 at 2.74 and 2 at 2.86 Å)", "Mo2": "4 As (2 at 2.65 and 2 at 2.66 Å) and 6 Mo (2 at 2.69 and 4 at 2.74 Å)", "As1": "4 Mo (2 at 2.61 and 2 at 2.66 Å) and 4 Cs at 3.63 Å", "As2": "4 Mo (2 at 2.63 and 2 at 2.65 Å) and 4 Cs (2 at 3.53 and 2 at 3.86 Å)"}, "lowest_mixture_of_other_formulas": [{"formula": "Mo5As4", "space_group": "I4/m", "share_of_atoms": 0.469, "formation_energy_eV_per_atom": -0.326, "structure_is_from": "the Materials Project"}, {"formula": "Cs6MoAs4", "space_group": "P6_3mc", "share_of_atoms": 0.458, "formation_energy_eV_per_atom": -0.59, "structure_is_from": "Alexandria"}, {"formula": "Mo", "share_of_atoms": 0.073}], "energy_above_that_mixture_meV_per_atom": -14}, "structure": {"cell": {"a": 10.752, "c": 4.441}, "sites": [["Cs", "1a", 0, 0, 0], ["Cs", "3k", 0.2052, 0.7948, 0.5], ["Mo", "3j", 0.7552, 0.2448, 0], ["Mo", "3k", 0.5833, 0.4167, 0.5], ["As", "3j", 0.5048, 0.4952, 0], ["As", "3k", 0.8307, 0.1693, 0.5]], "relaxed_in": "r²SCAN+rVV10", "before_relaxation": {"source": "a calculated one from the Open Quantum Materials Database", "space_group": "P-6m2", "cell": {"a": 10.837, "c": 4.488}, "sites": [["Cs", "1a", 0, 0, 0], ["Cs", "3k", 0.2045, 0.7955, 0.5], ["Mo", "3j", 0.7549, 0.2451, 0], ["Mo", "3k", 0.5827, 0.4173, 0.5], ["As", "3j", 0.5049, 0.4951, 0], ["As", "3k", 0.8302, 0.1698, 0.5]]}}, "notes_on_the_results": {"notes": ["Through its 4 As, each Mo shares edges with 4 Mo, and corners with 4 Mo (Mo–As–Mo 61 to 115°). That count leaves out Cs.", "The relaxed crystal is itself among the listed phases, one from OQMD.", "No lower state came from starting with parallel or opposed spins."]}, "run_times": {"relaxation_and_ground_state": ["r²SCAN+rVV10 single point, 2 runs (16 atoms): 30 s (128 k-points, light settings) and 52 s (45 k-points, spin-polarised) on 4 vCPUs (AMD EPYC).", "r²SCAN+rVV10 single point, 8 runs: from 20 s (16 atoms, 128 k-points, spin-polarised, light settings) to 88 s (32 atoms, 64 k-points, spin-polarised, light settings) on 16 vCPUs, summing to 6.0 min.", "r²SCAN+rVV10 relaxation (16 atoms, 144 k-points, 6 steps): 31 s on 16 vCPUs (AMD EPYC).", "r²SCAN+rVV10 single point with band energies (16 atoms, 144 k-points, bands at 68 k-points): 29 s on 16 vCPUs (AMD EPYC).", "Together these used 2.0 vCPU-hours."]}}